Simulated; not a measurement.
{"formula": "Hf2Cu5Zn5", "space_group": "Pmmm", "property": "plasma frequency and Fermi velocity", "method": {"name": "r²SCAN", "program": "The DFT code and BoltzTraP2 26.3.1", "known_error": "In our tests on 28 metals, its plasma frequencies missed the measured ones by 13% in the median and were mostly too high, most of all in the magnets Fe and FeSn, at 1.7 and 2.6 times the measured."}, "notes": ["BoltzTraP2 interpolated the bands from 539 irreducible k-points. The sums over the Fermi surface are at 300 K, without spin–orbit coupling. The plasma frequency is Drude's, unscreened. All electrons are taken to have one mean free path λ, which isn't calculated. Correlations that make electrons heavier are left out."], "structure": {"cell": {"a": 4.109, "b": 4.897, "c": 8.435}, "sites": [["Hf", "1a", 0, 0, 0], ["Hf", "1g", 0, 0.5, 0.5], ["Cu", "1d", 0.5, 0, 0.5], ["Cu", "2q", 0, 0, 0.3352], ["Cu", "2r", 0, 0.5, 0.1665], ["Zn", "1f", 0.5, 0.5, 0], ["Zn", "4v", 0.5, 0.2501, 0.2546]], "relaxed_in": "r²SCAN", "starting_structure": "a calculated one from the Alexandria database"}, "values": {"plasma_frequency_eV": 4.16, "rms_fermi_velocity_1e5_m_per_s": 5.52, "resistivity_times_mean_free_path_1e-16_ohm_m2": 16.7, "lowest_plasma_frequency_eV": 3.32, "highest_plasma_frequency_eV": 5.2, "resistivity_times_mean_free_path_along_best_axis_1e-16_ohm_m2": 10.9, "resistivity_times_mean_free_path_along_worst_axis_1e-16_ohm_m2": 25.0}, "ground_state": {"method": "r²SCAN", "program": "dft", "energy_above_hull_meV_per_atom": 28, "magnetic_order": "none"}, "notes_on_the_results": {"notes": ["The plasma frequency is 5.20 eV along a, 3.70 along b and 3.32 along c, with a root mean square of 4.16. On their own k-mesh, these sums have 0.31 states per eV and atom at the Fermi level.", "The resistivity times λ is 10.9 × 10⁻¹⁶ Ω m² along a, 20.9 along b and 25.0 along c, with a harmonic mean of 16.7."]}, "run_times": {"this_property": ["r²SCAN single point with band energies, 5 runs (12 atoms, 252 k-points): from 17 s (bands at 320 k-points) to 63 s (bands at 539 k-points) on 16 vCPUs, summing to 2.8 min.", "BoltzTraP2, band interpolation and Boltzmann transport, 3 runs (12 atoms): from 6 s (6 bands, 92 irreducible k-points) to 12 s (8 bands, 539 irreducible k-points) on 4 vCPUs (AMD EPYC), summing to 24 s.", "Together these used 46 vCPU-minutes."]}}